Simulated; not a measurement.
{"formula": "ZnO", "space_group": "Pnma", "property": "refractive index and optical absorption", "method": {"name": "r²SCAN by independent particles, moved to HSE06's gap, without excitons, local fields, phonons or spin–orbit coupling", "program": "dft", "known_error": "In our tests on 54 crystals with direct gaps over 1.2 eV, it missed the refractive index measured below the gap by 3% on average, while Abbe numbers were about a quarter too high, and absorption near the edge was often only half the measured."}, "notes": ["The onsets share the error of HSE06's gap. In our tests on 31 oxides and halides of Zn, Cd, Ga, In, Ge, Sn or Sb, HSE06's gap was nearly always narrower than the measured one, by 0.55 eV on average.", "The remaining notes are on the crystal's structure and ground state.", "The gap of an oxide of Zn, Cd, In or tetravalent Sn in r²SCAN is often half the real one."], "caution": "Some of these results are doubtful; see the notes after them.", "values": {"refractive_index_at_long_wavelengths": 1.93, "electronic_permittivity": 3.72, "refractive_index_at_589_nm": 2.02, "refractive_index_at_589_nm_by_polarisation": {"along a": 2.04, "along b": 2.04, "along c": 1.98}, "birefringence_at_long_wavelengths": 0.029, "birefringence_at_589_nm": 0.06, "abbe_number": null, "onset_of_direct_absorption_at_1_per_μm_eV": 2.6, "onset_above_band_gap_eV": 0.02, "onset_of_direct_absorption_at_10_per_μm_eV": 3.34, "direct_absorption_at_589_nm_per_μm": 0, "efficiency_of_an_ideal_solar_cell_0.5_μm_thick_by_direct_absorption_percent": 10.5}, "measured": ["Measured on ZnO (P63mc): electronic permittivity 3.7 (optical frequencies).", "Measured on ZnO (wurtzite, P63mc): electronic permittivity 3.75.", "Measured on ZnO (wurtzite, P63mc): electronic permittivity 3.7 (298 K).", "Measured on ZnO (zincite, P63mc): refractive index 2.013 (at 589 nm).", "Measured on ZnO (zincite, P63mc): refractive index 2.008 (at 589 nm, in the basal plane).", "Measured on ZnO (zincite, P63mc): refractive index 2 (at 656.3 nm, along c).", "Measured on ZnO (wurtzite, P63mc): refractive index 2.029 (300 K, one of two principal indices).", "Measured on ZnO (P63mc): refractive index 2 (visible).", "Measured on ZnO (hexagonal (6mm), P63mc): refractive index 2.106 (at 450 nm, in the basal plane).", "Measured on ZnO (zincite, P63mc): refractive index 2.029 (at 589 nm, along c, natural mineral, contains Mn).", "Measured on ZnO (hexagonal, P63mc): size of the birefringence 0.016 (at 589 nm)."], "structure": {"cell": {"a": 11.366, "b": 3.294, "c": 5.156}, "sites": [["Zn", "4c", 0.0451, 0.25, 0.206], ["Zn", "4c", 0.2088, 0.25, 0.6845], ["O", "4c", 0.0443, 0.25, 0.7865], ["O", "4c", 0.2103, 0.25, 0.299]], "relaxed_in": "r²SCAN", "starting_structure": "a calculated one from the Alexandria database"}, "ground_state": {"method": "r²SCAN", "program": "dft", "energy_above_hull_meV_per_atom": 48, "magnetic_order": "none"}, "notes_on_the_results": {"notes": ["Every transition is moved up by 1.30 eV, which makes the least direct gap 2.58 eV, as in HSE06. That is also its band gap.", "The transition across r²SCAN's least direct gap, at Γ, is allowed: its Kane energy 2|p|²/m is 3.36 eV, as a mean over polarisations (5.0 along a, 5.0 along b and 0.00 along c). That is summed over the 2 transitions within about 0.03 eV of the lowest.", "Some polarisation reaches 1 per μm at 2.58 eV, and at 2.94 eV all of them do, a spread of 0.36 eV. By axis, it is first reached at 2.61 eV along a, 2.58 eV along b and 2.94 eV along c.", "Up to 10 eV, the mean ε₂, smoothed by 0.1 eV, has a peak of 2.5 at 8.8 eV.", "The mean index rises by 0.1525 from 656 to 486 nm, for an Abbe number of 6.7, which doesn't count, since the crystal absorbs at or near those wavelengths.", "Sunlight (AM1.5G) offers 5.3 mA/cm² above the band gap of 2.58 eV, of which a film 500 nm thick on a mirror, with no reflection at its front, absorbs 5.0. With only the radiative loss of a perfect absorber with that gap, a film's efficiency would be 10.5%. That is as uncertain as the absorption near the edge.", "The shift exceeds the gap that it corrects, so the strength of the absorption near the edge is uncertain.", "The remaining notes are on the crystal's structure and ground state.", "The crystal lies 48 meV per atom above another structure of this formula, a measured one (COD 2300450) in space group P6_3mc."]}, "run_times": {"this_property": ["HSE06 single point with band energies (16 atoms, 96 k-points, bands at 2 k-points): 33 s on 16 vCPUs (AMD EPYC).", "r²SCAN single point with independent-particle optics (16 atoms, 84 k-points, 42-point k-mesh for the optics, 116 bands, k·p interpolation between the k-points): 60 s on 4 vCPUs (AMD EPYC).", "r²SCAN single point with independent-particle optics (16 atoms, 84 k-points, 1 k-point for the optics, 21 empty bands): 14 s on 4 vCPUs (AMD EPYC).", "Together these used 14 vCPU-minutes."]}}